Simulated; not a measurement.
{"formula": "La2AgSb4", "space_group": "P-4m2", "property": "relaxed structure and formation energy", "method": {"name": "r²SCAN+rVV10", "program": "dft"}, "notes": ["A learned potential took the relaxation's first steps, and DFT finished it. No distortion of lower symmetry was looked for, except any that an order of spins or orbitals brings, so the crystal may be unstable against one.", "The values with spin–orbit coupling rest on a further run, with no atom moved. All the others leave it out.", "The hull is built from a list of measured and predicted phases of these elements, in the same method. Most of those were relaxed by a learned potential and then loosely by DFT, which in a few left the potential's cell as it was.", "In our tests the cohesive energies of 22 transition metals missed by 0.4 eV per atom on average, and a compound carries its elements' errors in proportion.", "The states at the Fermi level are averaged over about 0.1 eV.", "A label such as Sb1 counts that element's sites, in the structure's order.", "The formation energy is relative to double hcp La, fcc Ag and rhombohedral Sb.", "Our list of phases has no other structure of this formula, so none was compared."], "structure": {"cell": {"a": 4.483, "c": 10.064}, "sites": [["La", "2g", 0, 0.5, 0.2437], ["Ag", "1a", 0, 0, 0], ["Sb", "1c", 0.5, 0.5, 0.5], ["Sb", "1d", 0, 0, 0.5], ["Sb", "2g", 0, 0.5, 0.8484]], "relaxed_in": "r²SCAN+rVV10", "before_relaxation": {"source": "a calculated one from the Alexandria database", "space_group": "P-4m2", "cell": {"a": 4.531, "c": 10.018}, "sites": [["La", "2g", 0, 0.5, 0.2442], ["Ag", "1a", 0, 0, 0], ["Sb", "1c", 0.5, 0.5, 0.5], ["Sb", "1d", 0, 0, 0.5], ["Sb", "2g", 0, 0.5, 0.8417]]}}, "values": {"formation_energy_eV_per_atom": -0.868, "energy_above_hull_meV_per_atom": 71, "cohesive_energy_eV_per_atom": 4.13, "band_gap_eV": 0.0, "states_at_fermi_level_per_eV_per_atom": 0.45, "unenhanced_sommerfeld_coefficient_mJ_per_K2_per_mol_of_atoms": 1.06, "density_g_per_cm3": 7.16, "volume_Å3_per_atom": 28.9, "magnetic_order": "none", "formation_energy_with_spin_orbit_eV_per_atom": -0.875, "band_gap_with_spin_orbit_eV": 0.0, "states_at_fermi_level_with_spin_orbit_per_eV_per_atom": 0.46, "dimensions_of_bonding": 3, "is_polar": false, "nearest_neighbours_Å": {"Ag–Sb": 2.71, "Sb–Sb": 3.17, "La–Sb": 3.3}, "neighbours": {"La": "8 Sb (4 at 3.30 and 4 at 3.42 Å) and 2 Ag at 3.32 Å [1 more Sb at 3.98 Å]", "Ag": "4 Sb at 2.71 Å and 4 La at 3.32 Å", "Sb1": "4 Sb at 3.17 Å and 4 La at 3.42 Å", "Sb2": "4 Sb at 3.17 Å and 4 La at 3.42 Å", "Sb3": "2 Ag at 2.71 Å (112° apart) and 4 La at 3.30 Å"}, "lowest_mixture_of_other_formulas": [{"formula": "LaAgSb2", "space_group": "P4/nmm", "share_of_atoms": 0.571, "formation_energy_eV_per_atom": -0.86, "structure_is_from": "the Materials Project"}, {"formula": "LaSb2", "space_group": "Cmce", "share_of_atoms": 0.429, "formation_energy_eV_per_atom": -1.043, "structure_is_from": "the Materials Project"}], "energy_above_that_mixture_meV_per_atom": 71}, "notes_on_the_results": {"notes": ["No lower state came from starting with parallel spins."], "on_the_method": {"known_error": "On compounds with a large volume per atom in our tests, it missed measured formation enthalpies by 0.06 eV per atom and volumes by 1.7% on average. Its competing phases and elements may have used any of our builds. Put on one zero, their energies agreed within 0.13 meV per atom in nine of ten, but about one magnetic run in fifty ended in another state."}}, "run_times": {"relaxation_and_ground_state": ["The learned potential PET-MAD, first guess at the structure, which DFT may not use (7 atoms): 13 s on 4 vCPUs (AMD EPYC).", "r²SCAN+rVV10 single point, 5 runs (7 atoms): from 14 s (192 k-points, light settings) to 26 s (432 k-points) on 4 vCPUs (AMD EPYC), summing to 1.7 min.", "r²SCAN+rVV10 relaxation (7 atoms, 196 k-points, 5 steps): 12 s on 16 vCPUs (AMD EPYC).", "r²SCAN+rVV10 single point with band energies (7 atoms, 216 k-points, bands at 115 k-points): 17 s on 16 vCPUs (AMD EPYC).", "r²SCAN+rVV10 single point with density of states (7 atoms, 147 k-points, 1,176-point k-mesh for the density of states): 10 s on 16 vCPUs (AMD EPYC).", "r²SCAN+rVV10+SOC single point with density of states (7 atoms, 147 k-points, 1,176-point k-mesh for the density of states): 29 s on 16 vCPUs (AMD EPYC).", "Together these used 26 vCPU-minutes."]}}